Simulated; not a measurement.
{"formula": "DyPtSb", "space_group": "F-43m", "property": "point defect", "of": {"defect": "Sn on Sb's site"}, "method": {"name": "HSE06 supercell at one k-point, with the atoms held where r²SCAN left them after a search in PBEsol, and corrected for its size", "program": "VASP 6.6.1, with our DFT code for the band gap and the permittivities, and pydefect 0.10.1 for the correction"}, "notes": ["Charges from +1 to −1 were calculated, in a supercell of 48 atoms whose images lie 11.4 Å apart. There, at one mean-value k-point, away from Γ, VASP relaxed eight defect structures with PBEsol, and then, with r²SCAN, the best at each charge that the defect held. A relaxation stops, often at its first step in the second functional, once it is predicted to gain under 4 meV more in the first or 8 meV in the second, and that gain is counted. One that runs out of steps may have up to 50 meV left. The size correction (after Kumagai and Oba) uses a static permittivity of 19.4. Across a direct gap of only 0.44 eV that permittivity may be too large, and so the correction too small.", "This method can miss carriers that trap themselves on low-spin Co in its oxides, so it may miss one on Pt here, and a shallow level may in truth be deep.", "Only the nearest neighbours are listed, so longer bonds may be left out.", "A shallow level's depth isn't the hybrid's own, since the model takes its mass and permittivity from the study in r²SCAN.", "The remaining notes are on the crystal's structure and ground state.", "Dy is calculated as trivalent, with its 4f electrons held in the core, so their moment and levels are left out. Its PAW file is pslibrary's, regenerated with an added f projector that was set by agreement with VASP.", "The ground state's band edges weren't searched for again with spin–orbit coupling, so its gap with that may be too wide. The ground state's two gaps alone don't show whether spin–orbit coupling has inverted the bands.", "With spin–orbit coupling a gap in r²SCAN is usually too narrow, unless the bands are inverted, so it needn't be nearer the real one than the gap without.", "The ground state's values with spin–orbit coupling are our DFT code's without it, plus the changes that VASP finds in r²SCAN, since our DFT code can't add it with our PAW files that hold 4f electrons in the core."], "caution": "Some of these results are doubtful; see the notes after them.", "values": {"host_band_gap_eV": 0.77, "stable_charges": [0, -1], "transition_levels": [{"charges": "0/-1", "above_valence_band_eV": 0.01, "below_conduction_band_eV": 0.76, "kind": "shallow acceptor"}]}, "structure": {"cell": {"a": 6.568}, "sites": [["Dy", "4a", 0, 0, 0], ["Pt", "4c", 0.25, 0.25, 0.25], ["Sb", "4b", 0.5, 0.5, 0.5]], "relaxed_in": "r²SCAN", "starting_structure": "a calculated one from the Materials Project"}, "ground_state": {"method": "r²SCAN", "program": "our DFT code", "energy_above_hull_meV_per_atom": 0, "magnetic_order_without_4f_moments": "none"}, "notes_on_the_results": {"notes": ["VASP then ran HSE06 on two of the defect's structures and on the perfect cell, with the atoms held. Those are the states that were stable in r²SCAN or might become so, and the hybrid hasn't tested any other charge. The valence-band top is the perfect cell's highest level, moved by r²SCAN's step from its k-point to the true top, and the gap of 0.8 eV is HSE06's by our DFT code. These values leave out spin–orbit coupling, which narrows the ground state's gap by 0.24 eV. The 4f electrons of Dy are held in the core, so any band edge, level or trapping that they would bring is left out.", "As the Fermi level rises through the gap, the defect's charge goes from 0 to −1. (0/−1) is shallow: no deeper state of its hole was found, and a hydrogen-like model with a calculated band mass of 0.32 free-electron masses binds it by roughly 0.012 eV. No positive state was found to be stable in the gap.", "Counting from the valence-band top, the study from r²SCAN's energies, in the same gap, has (0/−1) shallow, about 0.012 eV from the valence-band top by a hydrogen-like model.", "At a charge of −1, it has 4 Pt at 2.84 Å and 6 Dy at 3.27 Å, where Sb had 4 Pt at 2.84 Å and 6 Dy at 3.28 Å.", "In HSE06 some of the charge is in a band at a charge of 0, so that state is left out.", "These further numbers aren't settled. A state at a charge of 0 isn't counted, since some of the charge is in a band. If it is counted, then by HSE06's own states, at 0 and −1, (0/−1) lies 0.28 eV inside the valence band. The energy of so spread a hole depends on the cell. At its one k-point, the perfect crystal's highest filled level lies 0.56 eV below the valence-band top, and the hole gains up to 0.12 eV by exchange with itself.", "The remaining notes are on the crystal's structure and ground state.", "Without spin–orbit coupling, a narrow gap in r²SCAN of a compound of Sb, Te, Hg or Tl can be too wide as well as too narrow."], "on_the_method": {"known_error": "Only two deep acceptors' levels were checked, which were 0.06 and 0.13 eV deeper than measured."}}, "run_times": {"this_property": ["Our DFT code, r²SCAN single point (3 atoms, 5×5×5 k-mesh): 4 s on 4 vCPUs (AMD EPYC).", "Our DFT code, HSE06 single point (3 atoms, 6×6×6 k-mesh): 10 s on 16 vCPUs (AMD EPYC).", "Our DFT code, r²SCAN single point with band energies (3 atoms, 7×7×7 k-mesh, bands at 4 k-points): 5 s on 4 vCPUs (AMD EPYC).", "Our DFT code, r²SCAN DFPT Γ-point phonons, permittivity and Born charges with their ground state (3 atoms, 8×8×8 k-mesh, 10×10×10 non-uniform k-mesh for the field's response in a reduced basis): 2.3 min on 4 vCPUs (AMD EPYC).", "pydefect, finite-size charge corrections, 8 runs: 2 s each on 4 vCPUs (AMD EPYC), summing to 16 s.", "Its runs, timed or not, include those on the perfect crystal, and the semilocal search for the defect's structures."]}}